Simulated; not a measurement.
{"formula": "Nb2FeIr5", "space_group": "Amm2", "property": "magnetic moments under pressure", "method": {"name": "r²SCAN, from cells of slightly less and more volume with the shape and atoms relaxed, at 0 K", "program": "dft", "known_error": "In our tests of r²SCAN on three strongly magnetic metals, the net moment's fall with pressure was within 12% of the measured one in two of them, but three times too small in YFe₂, and in 29 crystals whose d ln m/d ln V was 1 or more, another meta-GGA found no magnetic order in half, and typically differed by a factor of two in the rest."}, "notes": ["The values leave out spin–orbit coupling.", "The remaining notes are on the crystal's structure and ground state.", "r²SCAN puts the magnetic metals Cr, Fe and Co too low in energy beside many of their compounds, so one that has been made can seem unstable, most of all where that element is among its competing phases.", "r²SCAN can give a metal moments that are too large, or that the real one lacks, and can choose the wrong order."], "caution": "Some of these results are doubtful; see the notes after them.", "structure": {"cell": {"a": 4.446, "b": 5.534, "c": 9.526}, "sites": [["Nb", "2a", 0, 0, 0], ["Nb", "2b", 0.5, 0, 0.3284], ["Fe", "2a", 0, 0, 0.503], ["Ir", "2b", 0.5, 0, 0.8268], ["Ir", "4d", 0, 0.2443, 0.7492], ["Ir", "4e", 0.5, 0.2427, 0.5779]], "relaxed_in": "r²SCAN", "starting_structure": "a calculated one from the Open Quantum Materials Database"}, "values": {"log_moment_slope_with_log_volume": 1.13, "hydrostatic_bulk_modulus_GPa": 294}, "ground_state": {"method": "r²SCAN", "program": "dft", "energy_above_hull_meV_per_atom": 38, "magnetic_order": "antiferromagnetic"}, "notes_on_the_results": {"notes": ["With 2% less and more volume (steps of 0.02 in ln V), and the shape and atoms relaxed, in the same magnetic order, the pressure changes by +6.13 and −5.62 GPa, which is a bulk modulus of 294 GPa. Each 1% of volume changes a by 0.34%, b by 0.33% and c by 0.33%.", "The integral of the spin density's size, which is 0.46 μB per atom, changes by −2.37% when squeezed and by +2.14% when stretched, so d ln m/d ln V is 1.13.", "Its elastic constants didn't settle whether the structure is mechanically stable, and these results are for it with its symmetry kept."]}, "run_times": {"this_property": ["r²SCAN relaxation in a fixed cell, 8 runs (16 atoms, 378 k-points, spin-polarised): from 33 s (3 steps) to 2.6 min (4 steps) on 16 vCPUs, summing to 12 min."]}}